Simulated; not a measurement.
{"formula": "Cs3Rb(O2)4", "space_group": "I-42m", "property": "effective masses", "method": {"name": "r²SCAN+rVV10 without spin–orbit coupling or phonons, as the bare bands' conductivity masses, averaged over each edge's carriers at 300 K", "program": "The DFT code and BoltzTraP2 26.3.1"}, "notes": ["A carrier's mass is the harmonic mean over directions.", "The distance to the next band is the least at one k-point, among the states within 0.1 eV of the edge.", "The moments are held in their order, which a real crystal may have lost at 300 K. Another order, even of nearly the same energy, can halve or double a heavy mass.", "Values are capped at 50 mₑ. A heavier mass is only rough, and the interpolation's noise can make it far too light.", "The remaining notes are on the crystal's structure and ground state.", "Where the moments lie on non-metals, the gap in r²SCAN+rVV10 can be far narrower than a hybrid functional's.", "r²SCAN+rVV10 can choose the wrong magnetic order, or give one to a crystal that really has none."], "caution": "Some of these results are doubtful; see the notes after them.", "values": {"electron_mass_mₑ": 26, "electron_masses_by_direction_mₑ": {"in the ab plane": 18, "along c": "over 50"}, "electron_density_of_states_mass_mₑ": 15, "effective_density_of_conduction_states_at_300_K_per_cm3": 1.4e+21, "distance_to_the_next_conduction_band_of_its_spin_eV": 0.0, "hole_mass_mₑ": 14, "hole_masses_by_direction_mₑ": {"in the ab plane": 9.9, "along c": "over 50"}, "hole_density_of_states_mass_mₑ": 9.2, "effective_density_of_valence_states_at_300_K_per_cm3": 7e+20, "distance_to_the_next_valence_band_of_its_spin_eV": 0.0}, "structure": {"cell": {"a": 8.066, "c": 8.543}, "sites": [["Cs", "2a", 0, 0, 0], ["Cs", "4d", 0, 0.5, 0.25], ["Rb", "2b", 0, 0, 0.5], ["O", "8i", 0.1741, 0.1741, 0.2631], ["O", "8i", 0.2431, 0.2431, 0.3891]], "relaxed_in": "r²SCAN+rVV10", "starting_structure": "a calculated one from the Alexandria database"}, "ground_state": {"method": "r²SCAN+rVV10", "program": "dft", "energy_above_hull_meV_per_atom": 58, "magnetic_order": "antiferromagnetic", "kind_of_order_is_decided_in_this_method": false}, "notes_on_the_results": {"notes": ["Electrons: 18.0 mₑ in the ab plane and 190 along c, with a harmonic mean of 25.8. Their density-of-states mass, with all bands and valleys, is 14.5 mₑ. At the edge's own wavevector, the next band of its spin lies 0.10 eV higher. Among the states within 0.1 eV of the edge, that vertical distance falls to zero.", "Holes: 9.92 mₑ in the ab plane and 75 along c, with a harmonic mean of 14.0. Their density-of-states mass, with all bands and valleys, is 9.20 mₑ. At the edge's own wavevector, the next band of its spin lies 0.14 eV lower. Among the states within 0.1 eV of the edge, that vertical distance falls to zero.", "The gap of these bands, 0.72 eV, is well under HSE06's, 2.46, so their edges may be other states than the real ones, or have other shapes.", "The magnetic cell is twice as large as the crystal's primitive cell. That folds the bands, so the next band can be the same one, brought from another wavevector.", "The interpolation failed our checks on a uniform k-mesh of 125 points, so these masses are from one of 250, with any finer points near the band edges.", "The remaining notes are on the crystal's structure and ground state.", "The magnetic order is undecided, since the lowest states are too close to rank with confidence.", "The gap depends on the order: in r²SCAN+rVV10 and on the same k-points, another state, with a net moment of 2.0 μB per formula unit, has a gap that is 0.15 eV narrower."], "on_the_method": {"known_error": "We have no test on magnets or on bands as narrow as its electrons' and holes', whose masses depend strongly on the functional, and whose real carriers often hop as small polarons."}}, "run_times": {"this_property": ["r²SCAN+rVV10 single point with band energies, 10 runs (24 atoms, 96 k-points, spin-polarised): from 34 s (bands at 2 k-points) to 5.3 min (bands at 320 k-points) on 16 vCPUs, summing to 20 min.", "BoltzTraP2, band interpolation and Boltzmann transport, 2 runs (24 atoms, 18 bands): 5 s (18 irreducible k-points) and 5 s (287 irreducible k-points) on 4 vCPUs (AMD EPYC).", "Together these used 5.4 vCPU-hours."]}}